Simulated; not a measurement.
{"formula": "NaPrTiO4", "space_group": "P4/nmm", "property": "phonon spectrum", "method": {"name": "harmonic phonons by finite displacements in r²SCAN", "program": "Our DFT code for the forces and phonopy 4.13 for the interpolation, with our own scripts for the force constants and sums", "known_error": "In our tests of r²SCAN on insulators without moments, the highest optical frequency at Γ, without any longitudinal shift, was typically 1.3% from the measured one (91 crystals) and the entropy at 298 K 1.2% (62), with nine in ten within about 6 and 4%, but one soft polar mode was 30% too low."}, "notes": ["The force constants are from frozen waves at 8 distinct wavevectors, on a superlattice that is at least 10 Å across.", "The LO–TO splitting is from Born charges and ε∞ found by perturbation theory in our DFT code with r²SCAN.", "The optical frequencies at Γ are without the shift of the longitudinal modes.", "The sums over the modes are given whether or not the crystal survives to each temperature, and leave out anharmonicity and thermal expansion.", "The sums also lack the part of the 4f electrons that are held in the core.", "An instability between the calculated wavevectors could be missed, as could a weak one to a uniform strain.", "The Debye temperature is that of a Debye spectrum with the same mean frequency, and can lie far from the usual one, which rests on the sound waves.", "The dispersion's lines are in the reciprocal axes of the conventional cell, and run from Γ up to the wave that doubles the primitive cell. A point with * is interpolated, which is least sure for the lowest branches, and can make a real mode imaginary. At ζ = 0 the longitudinal modes have their shift for that direction.", "Our tests of these vibrations against measurement had no crystal with a partly filled 4f shell in the core.", "The remaining notes are on the crystal's structure and ground state.", "Pr is calculated as trivalent, with its 4f electrons held in the core, so their moment and levels are left out. Its PAW file is pslibrary's, regenerated with an added f projector that was set by agreement with VASP.", "Pr's filled 4f level can really lie above the anions' bands, and narrow the gap greatly.", "The gap in r²SCAN is usually too narrow, unless a real 4f level lies inside it."], "values": {"has_imaginary_modes": false, "highest_frequency_cm-1": 916, "optical_frequencies_at_gamma_cm-1": [67, 67, 83, 83, 114, 114, 138, 138, 143, 146, 146, 151, 180, 180, 220, 227, 237, 237, 245, 248, 248, 276, 276, 305, 306, 326, 326, 329, 329, 428, 460, 528, 533, 619, 619, 619, 619, 835, 909], "highest_longitudinal_frequency_at_gamma_cm-1": 916, "frequencies_at_zone_boundary_cm-1": {"Z": [31, 31, 56, 56, 56, 85, 85, 100, 114, 114, 138, 138, 144, 144, 185, 185, 203, 208, 228, 228, 230, 258, 258, 271, 272, 272, 305, 306, 327, 327, 328, 328, 428, 525, 532, 559, 619, 619, 619, 619, 909, 916], "M": [45, 45, 96, 96, 102, 102, 130, 130, 148, 148, 166, 166, 175, 175, 177, 177, 201, 201, 209, 209, 252, 252, 311, 311, 366, 366, 379, 379, 408, 408, 466, 466, 469, 469, 531, 531, 536, 536, 775, 775, 853, 853], "A": [63, 63, 91, 91, 97, 97, 129, 129, 147, 147, 169, 169, 175, 175, 177, 177, 184, 184, 225, 225, 253, 253, 308, 308, 373, 373, 373, 373, 407, 407, 467, 467, 468, 468, 531, 531, 536, 536, 775, 775, 853, 853], "R": [95, 95, 103, 103, 118, 118, 122, 122, 136, 136, 145, 145, 153, 153, 214, 214, 230, 230, 251, 251, 277, 277, 281, 281, 334, 334, 368, 368, 400, 400, 420, 420, 450, 450, 541, 541, 586, 586, 750, 750, 832, 832], "X": [95, 95, 98, 98, 103, 103, 135, 135, 144, 144, 145, 145, 165, 165, 191, 191, 234, 234, 251, 251, 277, 277, 289, 289, 331, 331, 368, 368, 400, 400, 417, 417, 453, 453, 540, 540, 586, 586, 750, 750, 832, 832]}, "dispersion_cm-1": {"(ζ, 0, 0)": {"ζ = 0": [0, 0, 0, 67, 67, 83, 88, 114, 114, 138, 143, 146, 146, 151, 152, 180, 214, 220, 227, 237, 237, 245, 248, 248, 276, 276, 305, 306, 326, 329, 329, 428, 460, 478, 528, 533, 619, 619, 619, 768, 835, 909], "ζ = 1/4*": [71, 77, 87, 87, 90, 99, 112, 119, 127, 132, 141, 150, 158, 175, 181, 201, 209, 216, 224, 251, 255, 266, 277, 287, 308, 317, 333, 349, 351, 358, 359, 417, 460, 473, 516, 519, 607, 608, 705, 776, 838, 870], "ζ = 1/2": [95, 95, 98, 98, 103, 103, 135, 135, 144, 144, 145, 145, 165, 165, 191, 191, 234, 234, 251, 251, 277, 277, 289, 289, 331, 331, 368, 368, 400, 400, 417, 417, 453, 453, 540, 540, 586, 586, 750, 750, 832, 832]}, "(ζ, ζ, 0)": {"ζ = 0": [0, 0, 0, 67, 67, 83, 88, 114, 114, 138, 143, 146, 146, 151, 152, 180, 214, 220, 227, 237, 237, 245, 248, 248, 276, 276, 305, 306, 326, 329, 329, 428, 460, 478, 528, 533, 619, 619, 619, 768, 835, 909], "ζ = 1/4": [76, 77, 93, 94, 98, 106, 120, 122, 126, 151, 156, 158, 170, 171, 181, 186, 220, 224, 226, 247, 260, 288, 292, 292, 327, 343, 354, 363, 366, 381, 385, 408, 456, 469, 519, 522, 577, 577, 748, 799, 846, 857], "ζ = 1/2": [45, 45, 96, 96, 102, 102, 130, 130, 148, 148, 166, 166, 175, 175, 177, 177, 201, 201, 209, 209, 252, 252, 311, 311, 366, 366, 379, 379, 408, 408, 466, 466, 469, 469, 531, 531, 536, 536, 775, 775, 853, 853]}, "(0, 0, ζ)": {"ζ = 0": [0, 0, 0, 67, 67, 83, 83, 114, 114, 138, 138, 143, 146, 146, 160, 180, 180, 220, 237, 237, 245, 248, 248, 265, 276, 276, 305, 306, 326, 326, 329, 329, 428, 528, 529, 559, 619, 619, 619, 619, 909, 916], "ζ = 1/4*": [20, 20, 35, 62, 62, 84, 84, 114, 114, 120, 138, 138, 145, 145, 182, 183, 183, 218, 232, 232, 237, 254, 254, 269, 274, 274, 305, 306, 326, 326, 329, 329, 428, 526, 531, 559, 619, 619, 619, 619, 909, 916], "ζ = 1/2": [31, 31, 56, 56, 56, 85, 85, 100, 114, 114, 138, 138, 144, 144, 185, 185, 203, 208, 228, 228, 230, 258, 258, 271, 272, 272, 305, 306, 327, 327, 328, 328, 428, 525, 532, 559, 619, 619, 619, 619, 909, 916]}}, "density_of_states": {"bin_width_cm-1": 50, "percent_of_modes": [0, 10, 15, 13, 9, 10, 9, 6, 6, 4, 5, 3, 1, 0, 1, 3, 3, 2, 0]}, "mean_frequency_cm-1": 319, "mean_frequency_by_element_cm-1": {"Na": 148, "Pr": 143, "Ti": 364, "O": 395}, "debye_temperature_of_the_mean_frequency_K": 612, "widest_gap_cm-1": 32, "branch_groups": [{"branches": 40, "range_cm-1": [0, 799], "kinetic_energy_percent": {"O": 56, "Na": 15, "Pr": 15, "Ti": 14}}, {"branches": 2, "range_cm-1": [831, 916], "kinetic_energy_percent": {"O": 86, "Ti": 13}}], "zero_point_energy_meV_per_atom": 59.3, "vibrational_free_energy_meV_per_atom": {"50 K": 59, "100 K": 57, "200 K": 46, "298 K": 26, "600 K": -71, "1000 K": -256}, "vibrational_entropy_J_per_K_mol_atoms": {"50 K": 1.6, "100 K": 6.2, "200 K": 15.4, "298 K": 22.7, "600 K": 38.0, "1000 K": 50.3}, "isochoric_heat_capacity_J_per_K_mol_atoms": {"50 K": 3.9, "100 K": 9.7, "200 K": 16.7, "298 K": 20.0, "600 K": 23.4, "1000 K": 24.3}, "isochoric_specific_heat_at_298_K_J_per_g_K": 0.507, "mean_on_site_force_constant_N_per_m": {"Na": 36, "Pr": 215, "Ti": 485, "O": 189}, "rms_displacement_along_one_axis_at_298_K_Å": {"Na": 0.145, "Pr": 0.071, "Ti": 0.066, "O": 0.099}, "rms_displacement_along_one_axis_at_0_K_Å": {"Na": 0.075, "Pr": 0.032, "Ti": 0.038, "O": 0.061}, "rms_displacement_by_axis_at_298_K_Å": {"Na": {"c": 0.109, "perpendicular to c": 0.16}, "Pr": {"c": 0.067, "perpendicular to c": 0.073}, "Ti": {"c": 0.076, "perpendicular to c": 0.061}, "O": {"c": 0.097, "perpendicular to c": 0.1}}}, "structure": {"origin_choice": 2, "cell": {"a": 3.734, "c": 13.087}, "sites": [["Na", "2c", 0.25, 0.25, 0.0826], ["Pr", "2c", 0.25, 0.25, 0.3903], ["Ti", "2c", 0.25, 0.25, 0.7749], ["O", "2c", 0.25, 0.25, 0.5715], ["O", "2c", 0.25, 0.25, 0.9081], ["O", "4f", 0.75, 0.25, 0.262]], "relaxed_in": "r²SCAN", "starting_structure": "a calculated one from the Materials Project"}, "ground_state": {"method": "r²SCAN", "program": "our DFT code", "energy_above_hull_meV_per_atom": 0, "magnetic_order_without_4f_moments": "none"}, "notes_on_the_results": {"notes": ["The zone's boundary is listed only where a wave doubles the cell. The softest mode there has 63% of its kinetic energy on Pr, 22% on O and 14% on Ti, and moves the atoms mostly perpendicular to c."]}, "run_times": {"this_property": ["Our DFT code, r²SCAN single point (14 atoms, 128 k-points): 21 s on 4 vCPUs (AMD EPYC).", "Our DFT code, r²SCAN single point, 56 runs: from 12 s (14 atoms, 128 k-points) to 61 s (56 atoms, 32 k-points) on 16 vCPUs (AMD EPYC), summing to 28 min.", "Our DFT code, r²SCAN DFPT permittivity and Born charges with their ground state (14 atoms, 50 k-points, 144-point k-mesh for the field's response in a reduced basis, 288-point k-mesh for the sum of the electric susceptibility): 82 s on 16 vCPUs (AMD EPYC).", "phonopy, phonon spectrum and thermal properties from given force constants (14 atoms): 4 s on 4 vCPUs (Intel Xeon).", "phonopy, phonon density of states from given force constants (14 atoms): 2 s on 4 vCPUs (Intel Xeon).", "phonopy, phonon dispersion from given force constants (14 atoms): 2 s on 4 vCPUs (Intel Xeon).", "Together these used 7.8 vCPU-hours."]}}